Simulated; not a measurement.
{"material": "amorphous Ba₀.₇Ta₀.₃O₁.₄₅ on 4H-SiC", "family": "amorphous insulators on GaN and silicon carbide", "design": {"channel": "4H-SiC", "host": "Ba", "guest": "Ta", "share": 0.3, "nitrogen": 0}, "what": "one periodic stack of amorphous Ba₀.₇Ta₀.₃O₁.₄₅ and 4H-SiC(0001), with two interfaces", "formula": "Ba24Ta10C120H24O61Si120", "method": "Quenched from the melt with the learned potential PET-MAD, and partly relaxed in r²SCAN with the channel's inner planes held. The barriers use this stack's line-up, HSE06 edges for the channel, and dielectric-dependent PBE0 edges for the vibrating glass. The channel is two mirrored halves, whose backs are capped with hydrogen and face each other across a gap.", "check_against_measurements": {"summary": "Barriers for holes were compared with 18 photoemission values from three groups, mostly of simple oxides on GaN. A change of insulator within one group's values was 0.63 eV off, against 1.03 eV for predicting no change, but among the metal oxides alone it was hardly better than predicting no change. Barriers for electrons failed the same check (1.6 eV off, no better than no change), and oxynitrides, the interface's own dipole and the other properties are unchecked.", "properties": {"barrier for holes": {"bar": "missed, with an error in a change of 0.63 eV, where 0.5 was allowed and predicting no change gives 1.03", "least_change_taken_as_resolved": "0.65 eV"}}, "failed": {"barrier for electrons": "an error in a change of 1.63 eV, against a bar of 0.50 and 1.60 for predicting no change"}}, "known_limit": "Against 12 measured cases on GaN and SiC, ten of this method's conduction edges were within about 0.8 eV, as often high as low. MgO's was about 3 eV too low, and that of an oxide of Al and Ti 1.5 eV too high. So a change in the barrier for electrons between insulators was no better than predicting none.", "caveats": ["By our own rule, a cell is partly crystallised if its cations' strongest Bragg peak is over half a perfect crystal's. Glassy ones have 0.15 to 0.4 of it, and some lie between.", "The hybrid's gaps of these glasses can miss those of real films by about 2 eV either way. Silica's is 9.9 eV against a measured 8.9 (Afanas'ev and Stesmans, 2000), and MgO's barriers on GaN are 2.3 eV for holes and 0.1 for electrons, against a measured 1.2 and 2.8 (Supardan and colleagues, 2019)."], "quench_ps": 13.8, "partly_crystallised": false, "strongest_bragg_peak_of_the_cations": 0.33, "barriers_ev": {"electrons": -0.757, "holes": 2.731}, "r2scan_gap_at_one_k_point_ev": 1.585, "largest_force_left_ev_angstrom": 0.101, "structure_from_learned_potential": {"lattice_angstrom": [[9.228, 5.328, 0.0], [-9.228, 5.328, 0.0], [0.0, 0.0, 49.602]], "sites_fractional": [["Si", 0.9995, 0.5008, 0.5513], ["Si", 0.1663, 0.8361, 0.5521], ["Si", 0.9987, 0.0001, 0.5541], ["Si", 0.1706, 0.3334, 0.5514], ["Si", 0.3308, 0.6695, 0.5532], ["Si", 0.3364, 0.1691, 0.5528], ["Si", 0.5009, 0.4998, 0.5534], ["Si", 0.6625, 0.8334, 0.5542], ["Si", 0.4957, 0.9997, 0.5524], ["Si", 0.6643, 0.3335, 0.5534], ["Si", 0.8344, 0.6635, 0.5536], ["Si", 0.8362, 0.1718, 0.5514], ["C", 0.1651, 0.6683, 0.5396], ["C", 0.331, 0.0017, 0.5393], ["C", 0.1672, 0.166, 0.5403], ["C", 0.3347, 0.5028, 0.5406], ["C", 0.4976, 0.8327, 0.5399], ["C", 0.5004, 0.3345, 0.5395], ["C", 0.6672, 0.6677, 0.5409], ["C", 0.8321, 0.0011, 0.5408], ["C", 0.6668, 0.1681, 0.5402], ["C", 0.832, 0.497, 0.5397], ["C", 0.9989, 0.8341, 0.5403], ["C", 0.0042, 0.3361, 0.5391], ["Si", 0.1665, 0.6672, 0.5017], ["Si", 0.3327, 0.0004, 0.5017], ["Si", 0.1667, 0.1661, 0.502], ["Si", 0.334, 0.5009, 0.5021], ["Si", 0.4996, 0.8329, 0.5021], ["Si", 0.5003, 0.3336, 0.5019], ["Si", 0.6667, 0.6669, 0.5026], ["Si", 0.8328, 0.9996, 0.5024], ["Si", 0.6666, 0.167, 0.502], ["Si", 0.8327, 0.4993, 0.5019], ["Si", 0.9996, 0.8336, 0.5022], ["Si", 0.0008, 0.3338, 0.5013], ["C", 0.1667, 0.5, 0.4891], ["C", 0.3333, 0.8333, 0.4891], ["C", 0.1667, 1.0, 0.4891], ["C", 0.3333, 0.3333, 0.4891], ["C", 0.5, 0.6667, 0.4891], ["C", 0.5, 0.1667, 0.4891], ["C", 0.6667, 0.5, 0.4891], ["C", 0.8333, 0.8333, 0.4891], ["C", 0.6667, 1.0, 0.4891], ["C", 0.8333, 0.3333, 0.4891], ["C", 0.0, 0.6667, 0.4891], ["C", 0.0, 0.1667, 0.4891], ["Si", 0.1667, 0.5, 0.451], ["Si", 0.3333, 0.8333, 0.451], ["Si", 0.1667, 1.0, 0.451], ["Si", 0.3333, 0.3333, 0.451], ["Si", 0.5, 0.6667, 0.451], ["Si", 0.5, 0.1667, 0.451], ["Si", 0.6667, 0.5, 0.451], ["Si", 0.8333, 0.8333, 0.451], ["Si", 0.6667, 1.0, 0.451], ["Si", 0.8333, 0.3333, 0.451], ["Si", 0.0, 0.6667, 0.451], ["Si", 0.0, 0.1667, 0.451], ["C", 0.1667, 0.6667, 0.4382], ["C", 0.3333, 0.0, 0.4382], ["C", 0.1667, 0.1667, 0.4382], ["C", 0.3333, 0.5, 0.4382], ["C", 0.5, 0.8333, 0.4382], ["C", 0.5, 0.3333, 0.4382], ["C", 0.6667, 0.6667, 0.4382], ["C", 0.8333, 0.0, 0.4382], ["C", 0.6667, 0.1667, 0.4382], ["C", 0.8333, 0.5, 0.4382], ["C", 0.0, 0.8333, 0.4382], ["C", 0.0, 0.3333, 0.4382], ["Si", 0.1667, 0.6667, 0.4002], ["Si", 0.3333, 0.0, 0.4002], ["Si", 0.1667, 0.1667, 0.4002], ["Si", 0.3333, 0.5, 0.4002], ["Si", 0.5, 0.8333, 0.4002], ["Si", 0.5, 0.3333, 0.4002], ["Si", 0.6667, 0.6667, 0.4002], ["Si", 0.8333, 0.0, 0.4002], ["Si", 0.6667, 0.1667, 0.4002], ["Si", 0.8333, 0.5, 0.4002], ["Si", 0.0, 0.8333, 0.4002], ["Si", 0.0, 0.3333, 0.4002], ["C", 1.0, 0.5, 0.3876], ["C", 0.1667, 0.8333, 0.3876], ["C", 0.0, 0.0, 0.3876], ["C", 0.1667, 0.3333, 0.3876], ["C", 0.3333, 0.6667, 0.3876], ["C", 0.3333, 0.1667, 0.3876], ["C", 0.5, 0.5, 0.3876], ["C", 0.6667, 0.8333, 0.3876], ["C", 0.5, 1.0, 0.3876], ["C", 0.6667, 0.3333, 0.3876], ["C", 0.8333, 0.6667, 0.3876], ["C", 0.8333, 0.1667, 0.3876], ["Si", 1.0, 0.5, 0.3494], ["Si", 0.1667, 0.8333, 0.3494], ["Si", 0.0, 0.0, 0.3494], ["Si", 0.1667, 0.3333, 0.3494], ["Si", 0.3333, 0.6667, 0.3494], ["Si", 0.3333, 0.1667, 0.3494], ["Si", 0.5, 0.5, 0.3494], ["Si", 0.6667, 0.8333, 0.3494], ["Si", 0.5, 1.0, 0.3494], ["Si", 0.6667, 0.3333, 0.3494], ["Si", 0.8333, 0.6667, 0.3494], ["Si", 0.8333, 0.1667, 0.3494], ["C", 0.1667, 0.6667, 0.3367], ["C", 0.3333, 0.0, 0.3367], ["C", 0.1667, 0.1667, 0.3367], ["C", 0.3333, 0.5, 0.3367], ["C", 0.5, 0.8333, 0.3367], ["C", 0.5, 0.3333, 0.3367], ["C", 0.6667, 0.6667, 0.3367], ["C", 0.8333, 0.0, 0.3367], ["C", 0.6667, 0.1667, 0.3367], ["C", 0.8333, 0.5, 0.3367], ["C", 0.0, 0.8333, 0.3367], ["C", 0.0, 0.3333, 0.3367], ["H", 0.1667, 0.6667, 0.3152], ["H", 0.3333, 0.0, 0.3152], ["H", 0.1667, 0.1667, 0.3152], ["H", 0.3333, 0.5, 0.3152], ["H", 0.5, 0.8333, 0.3152], ["H", 0.5, 0.3333, 0.3152], ["H", 0.6667, 0.6667, 0.3152], ["H", 0.8333, 0.0, 0.3152], ["H", 0.6667, 0.1667, 0.3152], ["H", 0.8333, 0.5, 0.3152], ["H", 0.0, 0.8333, 0.3152], ["H", 0.0, 0.3333, 0.3152], ["Si", 0.0016, 0.4974, 0.9995], ["Si", 0.1675, 0.8341, 0.9976], ["Si", 0.9947, 0.9985, 0.9995], ["Si", 0.1616, 0.324, 0.9988], ["Si", 0.3316, 0.6664, 0.9977], ["Si", 0.3318, 0.1653, 0.9994], ["Si", 0.4984, 0.5003, 0.9966], ["Si", 0.6611, 0.838, 0.9983], ["Si", 0.5008, 0.0043, 0.9992], ["Si", 0.6756, 0.3389, 0.9992], ["Si", 0.8332, 0.6686, 0.9986], ["Si", 0.8327, 0.1662, 0.013], ["C", 0.1663, 0.6666, 0.0117], ["C", 0.3332, 0.9999, 0.0122], ["C", 0.164, 0.1629, 0.0128], ["C", 0.33, 0.4968, 0.0108], ["C", 0.4965, 0.8345, 0.0121], ["C", 0.5029, 0.3351, 0.011], ["C", 0.6643, 0.6692, 0.0108], ["C", 0.8296, 0.9973, 0.0139], ["C", 0.6666, 0.169, 0.0139], ["C", 0.8373, 0.5037, 0.0126], ["C", 0.0001, 0.8342, 0.0118], ["C", 0.0013, 0.3327, 0.0141], ["Si", 0.1669, 0.6675, 0.0498], ["Si", 0.3325, 0.9991, 0.0501], ["Si", 0.167, 0.166, 0.0504], ["Si", 0.3335, 0.4995, 0.0495], ["Si", 0.4983, 0.8325, 0.05], ["Si", 0.5007, 0.3347, 0.0497], ["Si", 0.6653, 0.6665, 0.0495], ["Si", 0.8326, 0.9972, 0.0521], ["Si", 0.6645, 0.1671, 0.0521], ["Si", 0.8342, 0.5017, 0.0503], ["Si", 0.0008, 0.8334, 0.0499], ["Si", 0.0024, 0.3354, 0.0521], ["C", 0.1667, 0.5, 0.0633], ["C", 0.3333, 0.8333, 0.0633], ["C", 0.1667, 1.0, 0.0633], ["C", 0.3333, 0.3333, 0.0633], ["C", 0.5, 0.6667, 0.0633], ["C", 0.5, 0.1667, 0.0633], ["C", 0.6667, 0.5, 0.0633], ["C", 0.8333, 0.8333, 0.0633], ["C", 0.6667, 1.0, 0.0633], ["C", 0.8333, 0.3333, 0.0633], ["C", 0.0, 0.6667, 0.0633], ["C", 0.0, 0.1667, 0.0633], ["Si", 0.1667, 0.5, 0.1015], ["Si", 0.3333, 0.8333, 0.1015], ["Si", 0.1667, 1.0, 0.1015], ["Si", 0.3333, 0.3333, 0.1015], ["Si", 0.5, 0.6667, 0.1015], ["Si", 0.5, 0.1667, 0.1015], ["Si", 0.6667, 0.5, 0.1015], ["Si", 0.8333, 0.8333, 0.1015], ["Si", 0.6667, 1.0, 0.1015], ["Si", 0.8333, 0.3333, 0.1015], ["Si", 0.0, 0.6667, 0.1015], ["Si", 0.0, 0.1667, 0.1015], ["C", 0.1667, 0.6667, 0.1142], ["C", 0.3333, 0.0, 0.1142], ["C", 0.1667, 0.1667, 0.1142], ["C", 0.3333, 0.5, 0.1142], ["C", 0.5, 0.8333, 0.1142], ["C", 0.5, 0.3333, 0.1142], ["C", 0.6667, 0.6667, 0.1142], ["C", 0.8333, 0.0, 0.1142], ["C", 0.6667, 0.1667, 0.1142], ["C", 0.8333, 0.5, 0.1142], ["C", 0.0, 0.8333, 0.1142], ["C", 0.0, 0.3333, 0.1142], ["Si", 0.1667, 0.6667, 0.1523], ["Si", 0.3333, 0.0, 0.1523], ["Si", 0.1667, 0.1667, 0.1523], ["Si", 0.3333, 0.5, 0.1523], ["Si", 0.5, 0.8333, 0.1523], ["Si", 0.5, 0.3333, 0.1523], ["Si", 0.6667, 0.6667, 0.1523], ["Si", 0.8333, 0.0, 0.1523], ["Si", 0.6667, 0.1667, 0.1523], ["Si", 0.8333, 0.5, 0.1523], ["Si", 0.0, 0.8333, 0.1523], ["Si", 0.0, 0.3333, 0.1523], ["C", 1.0, 0.5, 0.1649], ["C", 0.1667, 0.8333, 0.1649], ["C", 0.0, 0.0, 0.1649], ["C", 0.1667, 0.3333, 0.1649], ["C", 0.3333, 0.6667, 0.1649], ["C", 0.3333, 0.1667, 0.1649], ["C", 0.5, 0.5, 0.1649], ["C", 0.6667, 0.8333, 0.1649], ["C", 0.5, 1.0, 0.1649], ["C", 0.6667, 0.3333, 0.1649], ["C", 0.8333, 0.6667, 0.1649], ["C", 0.8333, 0.1667, 0.1649], ["Si", 1.0, 0.5, 0.203], ["Si", 0.1667, 0.8333, 0.203], ["Si", 0.0, 0.0, 0.203], ["Si", 0.1667, 0.3333, 0.203], ["Si", 0.3333, 0.6667, 0.203], ["Si", 0.3333, 0.1667, 0.203], ["Si", 0.5, 0.5, 0.203], ["Si", 0.6667, 0.8333, 0.203], ["Si", 0.5, 1.0, 0.203], ["Si", 0.6667, 0.3333, 0.203], ["Si", 0.8333, 0.6667, 0.203], ["Si", 0.8333, 0.1667, 0.203], ["C", 0.1667, 0.6667, 0.2158], ["C", 0.3333, 0.0, 0.2158], ["C", 0.1667, 0.1667, 0.2158], ["C", 0.3333, 0.5, 0.2158], ["C", 0.5, 0.8333, 0.2158], ["C", 0.5, 0.3333, 0.2158], ["C", 0.6667, 0.6667, 0.2158], ["C", 0.8333, 0.0, 0.2158], ["C", 0.6667, 0.1667, 0.2158], ["C", 0.8333, 0.5, 0.2158], ["C", 0.0, 0.8333, 0.2158], ["C", 0.0, 0.3333, 0.2158], ["H", 0.1667, 0.6667, 0.2373], ["H", 0.3333, 0.0, 0.2373], ["H", 0.1667, 0.1667, 0.2373], ["H", 0.3333, 0.5, 0.2373], ["H", 0.5, 0.8333, 0.2373], ["H", 0.5, 0.3333, 0.2373], ["H", 0.6667, 0.6667, 0.2373], ["H", 0.8333, 0.0, 0.2373], ["H", 0.6667, 0.1667, 0.2373], ["H", 0.8333, 0.5, 0.2373], ["H", 0.0, 0.8333, 0.2373], ["H", 0.0, 0.3333, 0.2373], ["Ba", 0.1707, 0.0437, 0.6243], ["O", 0.001, 0.0016, 0.5866], ["O", 0.3874, 0.5599, 0.6888], ["O", 0.6521, 0.3347, 0.5865], ["O", 0.1383, 0.5217, 0.628], ["O", 0.7034, 0.3358, 0.9673], ["Ba", 0.6872, 0.7167, 0.9332], ["Ba", 0.0806, 0.4571, 0.8422], ["O", 0.6237, 0.5123, 0.6326], ["O", 0.4653, 0.7393, 0.7418], ["O", 0.9377, 0.2399, 0.6361], ["O", 0.8603, 0.2027, 0.5846], ["O", 0.6509, 0.8291, 0.6573], ["O", 0.3119, 0.6691, 0.5862], ["O", 0.4825, 0.9994, 0.5841], ["Ta", 0.486, 0.7505, 0.8564], ["O", 0.3488, 0.1827, 0.586], ["O", 0.3338, 0.67, 0.9649], ["Ba", 0.5354, 0.1056, 0.8305], ["Ba", 0.8334, 0.4722, 0.6283], ["Ba", 0.8164, 0.7973, 0.618], ["O", 0.2383, 0.4643, 0.7442], ["O", 0.0145, 0.6196, 0.7586], ["Ba", 0.5206, 0.2986, 0.9352], ["O", 0.1681, 0.3271, 0.5857], ["Ba", 0.8261, 0.1784, 0.952], ["O", 0.2182, 0.3208, 0.8438], ["O", 0.4202, 0.0123, 0.7847], ["O", 0.4834, 0.3023, 0.8542], ["O", 0.9664, 0.3704, 0.9021], ["Ba", 0.1313, 0.019, 0.9351], ["Ba", 0.6203, 0.0247, 0.7503], ["O", 0.7874, 0.3221, 0.851], ["O", 0.0581, 0.7345, 0.6354], ["O", 0.921, 0.812, 0.8867], ["Ba", 0.9821, 0.6166, 0.9349], ["Ba", 0.5055, 0.0123, 0.6798], ["O", 0.0051, 0.4684, 0.9677], ["O", 0.4915, 0.4843, 0.5861], ["Ba", 0.4278, 0.5547, 0.7824], ["O", 0.0129, 0.6928, 0.8435], ["Ba", 0.3494, 0.1576, 0.7526], ["Ta", 0.0829, 0.8339, 0.87], ["Ta", 0.2925, 0.2295, 0.8634], ["O", 0.5374, 0.2204, 0.6371], ["Ba", 0.7376, 0.4567, 0.7391], ["Ba", 0.5461, 0.4207, 0.6801], ["Ba", 0.1909, 0.777, 0.7974], ["Ta", 0.3227, 0.6326, 0.7154], ["O", 0.9636, 0.9955, 0.9676], ["Ba", 0.9358, 0.298, 0.6896], ["O", 0.5191, 0.3988, 0.7654], ["O", 0.1731, 0.8345, 0.5855], ["O", 0.6067, 0.9458, 0.8538], ["O", 0.1009, 0.5337, 0.7152], ["Ta", 0.7843, 0.3173, 0.8889], ["O", 0.5553, 0.6551, 0.8347], ["Ta", 0.0301, 0.3459, 0.6057], ["O", 0.1825, 0.8075, 0.8973], ["O", 0.497, 0.5007, 0.9633], ["O", 0.8321, 0.6672, 0.9659], ["O", 0.3124, 0.7208, 0.8409], ["O", 0.1697, 0.8361, 0.9647], ["O", 0.4707, 0.6926, 0.8928], ["Ba", 0.2516, 0.4645, 0.9317], ["O", 0.8172, 0.4506, 0.6831], ["O", 0.8428, 0.6497, 0.5854], ["O", 0.6488, 0.1552, 0.9072], ["O", 0.3232, 0.1619, 0.9669], ["O", 0.3558, 0.835, 0.6343], ["O", 0.1376, 0.5056, 0.7916], ["O", 0.1309, 0.2972, 0.9669], ["O", 0.2788, 0.2543, 0.8998], ["O", 0.6547, 0.8351, 0.5869], ["Ba", 0.7171, 0.5628, 0.8516], ["Ta", 0.4939, 0.3327, 0.6121], ["O", 0.3403, 0.3137, 0.6341], ["O", 0.6648, 0.8667, 0.9661], ["O", 0.9549, 0.9359, 0.6728], ["Ba", 0.6467, 0.0376, 0.617], ["Ba", 0.0266, 0.7103, 0.6902], ["Ba", 0.4154, 0.8716, 0.9308], ["O", 0.2047, 0.0242, 0.8545], ["O", 0.0052, 0.4948, 0.5851], ["O", 0.7488, 0.4649, 0.8988], ["O", 0.5337, 0.1727, 0.7209], ["Ba", 0.4263, 0.6024, 0.6299], ["O", 0.7405, 0.6951, 0.7041], ["O", 0.7502, 0.0107, 0.7048], ["O", 0.8861, 0.3048, 0.7505], ["Ta", 0.0634, 0.4722, 0.7555], ["Ta", 0.7712, 0.8646, 0.6869], ["Ta", 0.1994, 0.7225, 0.6133], ["O", 0.3123, 0.792, 0.7007], ["O", 0.526, 0.0358, 0.9673]]}, "structure_after_r2scan": {"lattice_angstrom": [[9.228, 5.328, 0.0], [-9.228, 5.328, 0.0], [0.0, 0.0, 49.602]], "sites_fractional": [["Si", 0.9995, 0.4991, 0.5511], ["Si", 0.1668, 0.8341, 0.5523], ["Si", 0.999, 0.9985, 0.5539], ["Si", 0.1709, 0.3317, 0.5512], ["Si", 0.3314, 0.6681, 0.5529], ["Si", 0.3364, 0.1671, 0.5524], ["Si", 0.5012, 0.4976, 0.553], ["Si", 0.6629, 0.8314, 0.554], ["Si", 0.4968, 0.9982, 0.5525], ["Si", 0.6649, 0.3317, 0.553], ["Si", 0.8352, 0.6619, 0.5535], ["Si", 0.836, 0.1697, 0.5512], ["C", 0.1654, 0.6667, 0.5398], ["C", 0.3317, 0.9999, 0.5396], ["C", 0.1674, 0.1646, 0.5403], ["C", 0.3351, 0.5015, 0.5407], ["C", 0.4983, 0.8315, 0.54], ["C", 0.5007, 0.3328, 0.5395], ["C", 0.6678, 0.6659, 0.5411], ["C", 0.8323, 0.9995, 0.5409], ["C", 0.667, 0.1665, 0.5402], ["C", 0.8324, 0.4958, 0.5397], ["C", 0.9996, 0.8326, 0.5405], ["C", 0.0044, 0.3345, 0.5392], ["Si", 0.1664, 0.667, 0.5016], ["Si", 0.3327, 1.0, 0.5017], ["Si", 0.1667, 0.1658, 0.5019], ["Si", 0.3341, 0.5007, 0.502], ["Si", 0.4997, 0.8327, 0.5021], ["Si", 0.5004, 0.3333, 0.5017], ["Si", 0.6669, 0.6666, 0.5025], ["Si", 0.8327, 0.9993, 0.5023], ["Si", 0.6665, 0.1666, 0.5019], ["Si", 0.8327, 0.499, 0.5017], ["Si", 0.9998, 0.8334, 0.5022], ["Si", 0.0008, 0.3336, 0.5012], ["C", 0.1667, 0.5, 0.4891], ["C", 0.3333, 0.8333, 0.4891], ["C", 0.1667, 1.0, 0.4891], ["C", 0.3333, 0.3333, 0.4891], ["C", 0.5, 0.6667, 0.4891], ["C", 0.5, 0.1667, 0.4891], ["C", 0.6667, 0.5, 0.4891], ["C", 0.8333, 0.8333, 0.4891], ["C", 0.6667, 1.0, 0.4891], ["C", 0.8333, 0.3333, 0.4891], ["C", 0.0, 0.6667, 0.4891], ["C", 0.0, 0.1667, 0.4891], ["Si", 0.1667, 0.5, 0.451], ["Si", 0.3333, 0.8333, 0.451], ["Si", 0.1667, 1.0, 0.451], ["Si", 0.3333, 0.3333, 0.451], ["Si", 0.5, 0.6667, 0.451], ["Si", 0.5, 0.1667, 0.451], ["Si", 0.6667, 0.5, 0.451], ["Si", 0.8333, 0.8333, 0.451], ["Si", 0.6667, 1.0, 0.451], ["Si", 0.8333, 0.3333, 0.451], ["Si", 0.0, 0.6667, 0.451], ["Si", 0.0, 0.1667, 0.451], ["C", 0.1667, 0.6667, 0.4382], ["C", 0.3333, 0.0, 0.4382], ["C", 0.1667, 0.1667, 0.4382], ["C", 0.3333, 0.5, 0.4382], ["C", 0.5, 0.8333, 0.4382], ["C", 0.5, 0.3333, 0.4382], ["C", 0.6667, 0.6667, 0.4382], ["C", 0.8333, 0.0, 0.4382], ["C", 0.6667, 0.1667, 0.4382], ["C", 0.8333, 0.5, 0.4382], ["C", 0.0, 0.8333, 0.4382], ["C", 0.0, 0.3333, 0.4382], ["Si", 0.1667, 0.6667, 0.4002], ["Si", 0.3333, 0.0, 0.4002], ["Si", 0.1667, 0.1667, 0.4002], ["Si", 0.3333, 0.5, 0.4002], ["Si", 0.5, 0.8333, 0.4002], ["Si", 0.5, 0.3333, 0.4002], ["Si", 0.6667, 0.6667, 0.4002], ["Si", 0.8333, 0.0, 0.4002], ["Si", 0.6667, 0.1667, 0.4002], ["Si", 0.8333, 0.5, 0.4002], ["Si", 0.0, 0.8333, 0.4002], ["Si", 0.0, 0.3333, 0.4002], ["C", 1.0, 0.5, 0.3876], ["C", 0.1667, 0.8333, 0.3876], ["C", 0.0, 0.0, 0.3876], ["C", 0.1667, 0.3333, 0.3876], ["C", 0.3333, 0.6667, 0.3876], ["C", 0.3333, 0.1667, 0.3876], ["C", 0.5, 0.5, 0.3876], ["C", 0.6667, 0.8333, 0.3876], ["C", 0.5, 1.0, 0.3876], ["C", 0.6667, 0.3333, 0.3876], ["C", 0.8333, 0.6667, 0.3876], ["C", 0.8333, 0.1667, 0.3876], ["Si", 1.0, 0.5, 0.3494], ["Si", 0.1667, 0.8333, 0.3494], ["Si", 0.0, 0.0, 0.3494], ["Si", 0.1667, 0.3333, 0.3494], ["Si", 0.3333, 0.6667, 0.3494], ["Si", 0.3333, 0.1667, 0.3494], ["Si", 0.5, 0.5, 0.3494], ["Si", 0.6667, 0.8333, 0.3494], ["Si", 0.5, 1.0, 0.3494], ["Si", 0.6667, 0.3333, 0.3494], ["Si", 0.8333, 0.6667, 0.3494], ["Si", 0.8333, 0.1667, 0.3494], ["C", 0.1667, 0.6667, 0.3367], ["C", 0.3333, 0.0, 0.3367], ["C", 0.1667, 0.1667, 0.3367], ["C", 0.3333, 0.5, 0.3367], ["C", 0.5, 0.8333, 0.3367], ["C", 0.5, 0.3333, 0.3367], ["C", 0.6667, 0.6667, 0.3367], ["C", 0.8333, 0.0, 0.3367], ["C", 0.6667, 0.1667, 0.3367], ["C", 0.8333, 0.5, 0.3367], ["C", 0.0, 0.8333, 0.3367], ["C", 0.0, 0.3333, 0.3367], ["H", 0.1667, 0.6667, 0.3152], ["H", 0.3333, 0.0, 0.3152], ["H", 0.1667, 0.1667, 0.3152], ["H", 0.3333, 0.5, 0.3152], ["H", 0.5, 0.8333, 0.3152], ["H", 0.5, 0.3333, 0.3152], ["H", 0.6667, 0.6667, 0.3152], ["H", 0.8333, 0.0, 0.3152], ["H", 0.6667, 0.1667, 0.3152], ["H", 0.8333, 0.5, 0.3152], ["H", 0.0, 0.8333, 0.3152], ["H", 0.0, 0.3333, 0.3152], ["Si", 0.0014, 0.4979, 0.9997], ["Si", 0.1675, 0.8351, 0.9979], ["Si", 0.9945, 0.9978, 0.9996], ["Si", 0.1608, 0.3237, 0.9991], ["Si", 0.3315, 0.6673, 0.998], ["Si", 0.3315, 0.1655, 0.9996], ["Si", 0.4987, 0.5006, 0.9968], ["Si", 0.6612, 0.8386, 0.9986], ["Si", 0.5006, 0.0045, 0.9995], ["Si", 0.6758, 0.3381, 0.9996], ["Si", 0.8339, 0.6678, 0.9987], ["Si", 0.8326, 0.1662, 0.0124], ["C", 0.1663, 0.6673, 0.0116], ["C", 0.333, 0.0003, 0.0122], ["C", 0.164, 0.1628, 0.0128], ["C", 0.3301, 0.4972, 0.0105], ["C", 0.4964, 0.8344, 0.0121], ["C", 0.5028, 0.3351, 0.0109], ["C", 0.665, 0.6694, 0.0106], ["C", 0.83, 0.9977, 0.0138], ["C", 0.6664, 0.1684, 0.0141], ["C", 0.8371, 0.5036, 0.0127], ["C", 0.9998, 0.8339, 0.0118], ["C", 0.001, 0.3329, 0.014], ["Si", 0.1666, 0.6676, 0.0499], ["Si", 0.3324, 0.999, 0.0502], ["Si", 0.1668, 0.1657, 0.0505], ["Si", 0.3333, 0.4993, 0.0495], ["Si", 0.4982, 0.8325, 0.0501], ["Si", 0.5008, 0.3346, 0.0497], ["Si", 0.6655, 0.6666, 0.0495], ["Si", 0.8326, 0.9976, 0.0521], ["Si", 0.6648, 0.1668, 0.0522], ["Si", 0.8342, 0.5017, 0.0504], ["Si", 0.0008, 0.8334, 0.05], ["Si", 0.002, 0.335, 0.0522], ["C", 0.1667, 0.5, 0.0633], ["C", 0.3333, 0.8333, 0.0633], ["C", 0.1667, 1.0, 0.0633], ["C", 0.3333, 0.3333, 0.0633], ["C", 0.5, 0.6667, 0.0633], ["C", 0.5, 0.1667, 0.0633], ["C", 0.6667, 0.5, 0.0633], ["C", 0.8333, 0.8333, 0.0633], ["C", 0.6667, 1.0, 0.0633], ["C", 0.8333, 0.3333, 0.0633], ["C", 0.0, 0.6667, 0.0633], ["C", 0.0, 0.1667, 0.0633], ["Si", 0.1667, 0.5, 0.1015], ["Si", 0.3333, 0.8333, 0.1015], ["Si", 0.1667, 1.0, 0.1015], ["Si", 0.3333, 0.3333, 0.1015], ["Si", 0.5, 0.6667, 0.1015], ["Si", 0.5, 0.1667, 0.1015], ["Si", 0.6667, 0.5, 0.1015], ["Si", 0.8333, 0.8333, 0.1015], ["Si", 0.6667, 1.0, 0.1015], ["Si", 0.8333, 0.3333, 0.1015], ["Si", 0.0, 0.6667, 0.1015], ["Si", 0.0, 0.1667, 0.1015], ["C", 0.1667, 0.6667, 0.1142], ["C", 0.3333, 0.0, 0.1142], ["C", 0.1667, 0.1667, 0.1142], ["C", 0.3333, 0.5, 0.1142], ["C", 0.5, 0.8333, 0.1142], ["C", 0.5, 0.3333, 0.1142], ["C", 0.6667, 0.6667, 0.1142], ["C", 0.8333, 0.0, 0.1142], ["C", 0.6667, 0.1667, 0.1142], ["C", 0.8333, 0.5, 0.1142], ["C", 0.0, 0.8333, 0.1142], ["C", 0.0, 0.3333, 0.1142], ["Si", 0.1667, 0.6667, 0.1523], ["Si", 0.3333, 0.0, 0.1523], ["Si", 0.1667, 0.1667, 0.1523], ["Si", 0.3333, 0.5, 0.1523], ["Si", 0.5, 0.8333, 0.1523], ["Si", 0.5, 0.3333, 0.1523], ["Si", 0.6667, 0.6667, 0.1523], ["Si", 0.8333, 0.0, 0.1523], ["Si", 0.6667, 0.1667, 0.1523], ["Si", 0.8333, 0.5, 0.1523], ["Si", 0.0, 0.8333, 0.1523], ["Si", 0.0, 0.3333, 0.1523], ["C", 1.0, 0.5, 0.1649], ["C", 0.1667, 0.8333, 0.1649], ["C", 0.0, 0.0, 0.1649], ["C", 0.1667, 0.3333, 0.1649], ["C", 0.3333, 0.6667, 0.1649], ["C", 0.3333, 0.1667, 0.1649], ["C", 0.5, 0.5, 0.1649], ["C", 0.6667, 0.8333, 0.1649], ["C", 0.5, 1.0, 0.1649], ["C", 0.6667, 0.3333, 0.1649], ["C", 0.8333, 0.6667, 0.1649], ["C", 0.8333, 0.1667, 0.1649], ["Si", 1.0, 0.5, 0.203], ["Si", 0.1667, 0.8333, 0.203], ["Si", 0.0, 0.0, 0.203], ["Si", 0.1667, 0.3333, 0.203], ["Si", 0.3333, 0.6667, 0.203], ["Si", 0.3333, 0.1667, 0.203], ["Si", 0.5, 0.5, 0.203], ["Si", 0.6667, 0.8333, 0.203], ["Si", 0.5, 1.0, 0.203], ["Si", 0.6667, 0.3333, 0.203], ["Si", 0.8333, 0.6667, 0.203], ["Si", 0.8333, 0.1667, 0.203], ["C", 0.1667, 0.6667, 0.2158], ["C", 0.3333, 0.0, 0.2158], ["C", 0.1667, 0.1667, 0.2158], ["C", 0.3333, 0.5, 0.2158], ["C", 0.5, 0.8333, 0.2158], ["C", 0.5, 0.3333, 0.2158], ["C", 0.6667, 0.6667, 0.2158], ["C", 0.8333, 0.0, 0.2158], ["C", 0.6667, 0.1667, 0.2158], ["C", 0.8333, 0.5, 0.2158], ["C", 0.0, 0.8333, 0.2158], ["C", 0.0, 0.3333, 0.2158], ["H", 0.1667, 0.6667, 0.2373], ["H", 0.3333, 0.0, 0.2373], ["H", 0.1667, 0.1667, 0.2373], ["H", 0.3333, 0.5, 0.2373], ["H", 0.5, 0.8333, 0.2373], ["H", 0.5, 0.3333, 0.2373], ["H", 0.6667, 0.6667, 0.2373], ["H", 0.8333, 0.0, 0.2373], ["H", 0.6667, 0.1667, 0.2373], ["H", 0.8333, 0.5, 0.2373], ["H", 0.0, 0.8333, 0.2373], ["H", 0.0, 0.3333, 0.2373], ["Ba", 0.1707, 0.0369, 0.6233], ["O", 0.0005, 0.9996, 0.5867], ["O", 0.4045, 0.5316, 0.699], ["O", 0.6535, 0.3305, 0.5864], ["O", 0.1434, 0.5192, 0.6278], ["O", 0.7057, 0.3349, 0.9677], ["Ba", 0.6945, 0.7223, 0.9346], ["Ba", 0.0829, 0.4531, 0.8457], ["O", 0.6264, 0.5057, 0.6319], ["O", 0.4514, 0.6955, 0.7542], ["O", 0.938, 0.2415, 0.6363], ["O", 0.8595, 0.1994, 0.5846], ["O", 0.6453, 0.8058, 0.6581], ["O", 0.313, 0.6673, 0.5861], ["O", 0.4857, 0.9974, 0.5844], ["Ta", 0.5045, 0.7764, 0.8522], ["O", 0.3493, 0.1793, 0.5858], ["O", 0.3343, 0.672, 0.965], ["Ba", 0.569, 0.17, 0.8177], ["Ba", 0.8354, 0.4678, 0.6275], ["Ba", 0.8172, 0.7924, 0.6175], ["O", 0.2219, 0.4266, 0.7495], ["O", 0.0085, 0.6037, 0.7588], ["Ba", 0.5247, 0.3002, 0.9364], ["O", 0.1703, 0.3261, 0.5858], ["Ba", 0.8285, 0.1817, 0.9525], ["O", 0.2384, 0.3309, 0.8408], ["O", 0.4024, 0.001, 0.7804], ["O", 0.4984, 0.3149, 0.8533], ["O", 0.9674, 0.3736, 0.9014], ["Ba", 0.1341, 0.0229, 0.9357], ["Ba", 0.5755, 0.973, 0.747], ["O", 0.7943, 0.3369, 0.8514], ["O", 0.061, 0.7285, 0.6364], ["O", 0.9336, 0.8184, 0.8864], ["Ba", 0.9915, 0.6218, 0.9351], ["Ba", 0.4961, 0.0033, 0.6784], ["O", 0.0066, 0.47, 0.9677], ["O", 0.4927, 0.4791, 0.586], ["Ba", 0.3995, 0.5078, 0.7934], ["O", 0.0304, 0.7008, 0.8438], ["Ba", 0.3405, 0.161, 0.7522], ["Ta", 0.0974, 0.844, 0.8699], ["Ta", 0.3073, 0.2394, 0.862], ["O", 0.5411, 0.2143, 0.6371], ["Ba", 0.7283, 0.4482, 0.7412], ["Ba", 0.5458, 0.4016, 0.6793], ["Ba", 0.1987, 0.7642, 0.7971], ["Ta", 0.3322, 0.6067, 0.7233], ["O", 0.9626, 0.9919, 0.9675], ["Ba", 0.9435, 0.2898, 0.6894], ["O", 0.5302, 0.3612, 0.7776], ["O", 0.1738, 0.8308, 0.586], ["O", 0.5874, 0.9699, 0.8442], ["O", 0.1188, 0.5279, 0.7178], ["Ta", 0.7833, 0.3201, 0.8891], ["O", 0.594, 0.6908, 0.8332], ["Ta", 0.0297, 0.3422, 0.6051], ["O", 0.1975, 0.8168, 0.8969], ["O", 0.4977, 0.5021, 0.9634], ["O", 0.8348, 0.6644, 0.9658], ["O", 0.3205, 0.6893, 0.8364], ["O", 0.17, 0.8392, 0.9648], ["O", 0.5014, 0.7339, 0.889], ["Ba", 0.2584, 0.4658, 0.934], ["O", 0.8308, 0.4464, 0.6842], ["O", 0.8443, 0.6462, 0.5854], ["O", 0.6532, 0.1568, 0.9079], ["O", 0.3232, 0.1638, 0.9669], ["O", 0.3578, 0.8295, 0.6355], ["O", 0.1066, 0.4745, 0.7942], ["O", 0.1289, 0.2949, 0.967], ["O", 0.2889, 0.2655, 0.8981], ["O", 0.6548, 0.8308, 0.5869], ["Ba", 0.7351, 0.579, 0.8528], ["Ta", 0.4961, 0.3261, 0.6115], ["O", 0.3433, 0.3067, 0.6344], ["O", 0.6639, 0.8686, 0.9662], ["O", 0.9522, 0.9304, 0.6709], ["Ba", 0.6494, 0.0313, 0.6167], ["Ba", 0.0209, 0.6956, 0.6911], ["Ba", 0.4263, 0.8751, 0.9313], ["O", 0.2109, 0.0343, 0.8538], ["O", 0.0059, 0.4917, 0.5852], ["O", 0.7508, 0.4685, 0.8999], ["O", 0.5086, 0.1823, 0.7164], ["Ba", 0.4294, 0.5952, 0.6266], ["O", 0.7599, 0.6969, 0.7058], ["O", 0.7504, 0.0022, 0.7042], ["O", 0.8698, 0.2913, 0.7506], ["Ta", 0.0501, 0.4503, 0.7573], ["Ta", 0.7726, 0.8552, 0.6868], ["Ta", 0.2022, 0.7189, 0.6136], ["O", 0.3694, 0.7923, 0.7104], ["O", 0.5258, 0.0377, 0.9676]]}, "definitions": "The barrier for holes is the channel's valence edge less the insulator's, and that for electrons is the insulator's conduction edge less the channel's. By our own rule, the glass's valence edge passes over one filled level for every 20 anions, which in oxides usually puts it 0.2 to 0.7 eV under the highest, and with nitrogen can put it further. Its conduction edge passes over up to as many empty levels that are spread over fewer than ten atoms.", "run_times": ["r²SCAN and HSE06 on the channel's crystal (8 atoms): 8 s on 16 vCPUs (Intel Xeon).", "melt, quench and vibrations of the glass with PET-MAD, 6 runs (98 atoms): 1,213 to 2,174 s each on 4 vCPUs (AMD EPYC, Intel Xeon).", "r²SCAN relaxation of the glass in the DFT code, 6 runs (98 atoms): 298 to 1,382 s each on 16 vCPUs (Intel Xeon).", "levels of the glass in the DFT code, once with HSE06 and twice with dielectric-dependent PBE0, 6 runs (98 atoms): 363 to 659 s each on 16 vCPUs (AMD EPYC, Intel Xeon).", "melt and quench of the insulator on the channel with PET-MAD, 10 runs (263 atoms): 556 to 2,105 s each on 16 vCPUs (AMD EPYC, Intel Xeon).", "r²SCAN relaxation of the stack in the DFT code, 10 runs (359 atoms): 225 to 705 s each on 16 vCPUs (Intel Xeon)."]}